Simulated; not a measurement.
{"formula": "LaMgAu4Al2", "space_group": "R-3m", "property": "orbital make-up of the electronic states", "method": {"name": "r²SCAN, with Löwdin's projections of the states", "program": "our DFT code", "known_error": "In our tests on 61 crystals, our DFT code and VASP agreed within 0.05 eV on a centre and 1 point on a share nine times in ten, but another choice of orbitals often changes a share by 10 to 60% of itself, and typically moves a centre by 0.1 eV, or by 0.3 for an early metal's d and 0.7 for a metal's p."}, "notes": ["Our DFT code projects the states on free atoms' orbitals, made orthogonal by Löwdin's method, and our own script averages over energy, so counts and shares are approximate.", "A shell's centre is the mean energy of the middle 80% of its filled states, over all its element's atoms, and its marks are the means around their 10% and 90% points. Its count includes its share of the bonds, so a formally empty shell has one too.", "Energies are from the Fermi level, and states are counted down to −12 eV, or −17 for La 5d and Al 3p. A shell may have gaps between its marks, so its centre is a mean and needn't be a level. Weight in a distant band can pull a mark far out, and the centre too.", "Densities of states are of both spins, and are converged to about 5%, except beside narrow peaks and in dips. Those at the Fermi level are averaged over about 0.1 eV, so beside a steep edge they take in its tail.", "The rest of the states lies in shells that aren't named, such as most elements' outer s, or in no orbital, as between the atoms. Most metals' empty p shells aren't projected on, so their neighbours' counts and shares take in part of that weight.", "The d shell of La is wide enough to take in part of the neighbours' states, so its weight in the filled states and at the Fermi level can be too high.", "The f shell of La is empty in the free atom, so its count is mixed in from other states, and its weight in the filled states and at the Fermi level depends much on the projection.", "These states are calculated without spin–orbit coupling, which would split Au 5d."], "values": {"filled_shells": {"La 5d": {"electrons_per_atom": 2.2, "centre_eV": -2.42, "lower_mark_eV": -6.2, "upper_mark_eV": -0.3}, "La 4f": {"electrons_per_atom": 0.2, "centre_eV": -2.28, "lower_mark_eV": -5.6, "upper_mark_eV": -0.2}, "Au 5d": {"electrons_per_atom": 9.6, "centre_eV": -5.27, "lower_mark_eV": -6.5, "upper_mark_eV": -4.0}, "Al 3p": {"electrons_per_atom": 2.6, "centre_eV": -3.58, "lower_mark_eV": -7.2, "upper_mark_eV": -0.5}}, "states_at_the_fermi_level_per_eV_per_atom": 0.41, "mean_states_per_eV_per_atom_in_ranges_from_the_fermi_level": {"−1.5 to 0 eV": 0.38, "−0.3 to 0 eV": 0.38, "0 to 0.3 eV": 0.41, "0 to 1.5 eV": 0.36}, "shares_at_the_fermi_level_percent": {"Al 3p": 33, "La 5d": 28, "Au 5d": 11, "La 4f": 3, "the rest": 26}, "states_at_the_fermi_level_per_eV_per_atom_of_its_element": {"La 5d": 0.9, "La 4f": 0.085, "Au 5d": 0.087, "Al 3p": 0.53}}, "structure": {"cell": {"a": 4.466, "c": 27.277}, "sites": [["La", "3a", 0, 0, 0], ["Mg", "3b", 0, 0, 0.5], ["Au", "6c", 0, 0, 0.1322], ["Au", "6c", 0, 0, 0.3999], ["Al", "6c", 0, 0, 0.2378]], "relaxed_in": "r²SCAN", "starting_structure": "a calculated one from the Alexandria database"}, "ground_state": {"method": "r²SCAN", "program": "our DFT code", "energy_above_hull_meV_per_atom": 77, "magnetic_order": "none"}, "notes_on_the_results": {"notes": ["Within 1.5 eV of the Fermi level the density of states, per eV and atom and averaged over about 0.1 eV, is highest (0.43) at −0.70 eV. Within 1.5 eV of the Fermi level it is lowest (0.29) at +1.15 eV."]}, "run_times": {"this_property": ["Our DFT code, r²SCAN single point with density of states (8 atoms, 9×9×9 k-mesh, 17×17×17 k-mesh for the density of states): 25 s on 16 vCPUs (AMD EPYC)."]}}